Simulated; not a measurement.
{"formula": "SrPdSn6", "space_group": "Amm2", "property": "electric field gradients and quadrupole couplings", "method": {"name": "r²SCAN", "program": "our DFT code", "known_error": "In our tests on 74 crystals, 83 quadrupole couplings of various elements lay typically 10% from the measured ones, and within 25% four times in five, though small ones can be far off."}, "notes": ["The gradients are for atoms at rest. Vzz is the tensor's principal value of largest size. A coupling is the size of eQVzz/h, for the isotope's tabulated quadrupole moment Q (Stone, IAEA, INDC(NDS)-0833, 2021). A site's number counts its element's sites in the structure's order.", "Spin–orbit coupling is left out, which can move the gradients at and beside Sn. In our tests it moved some heavy elements' by next to nothing, and Bi's in Bi₂Se₃ by over half.", "The gradient at Pd is what is left of large parts that cancel. In our repeats of gradients over 0.3 × 10²¹ V/m² that passed our other checks, our DFT code's and VASP's sizes differed by over a quarter at 3 of 36 sites of Pd and 12 of 55 of Pt.", "The remaining notes are on the crystal's structure and ground state.", "r²SCAN puts grey tin, the reference for Sn, about 0.1 eV per atom too far below white tin, the metal (against the real difference in Mehl et al., arXiv:2010.07168). So a metal's formation energy can be about 0.1 eV too high for each Sn atom, as our fit to measured intermetallics also finds, with a wide scatter. That changes its energy above the hull only where elemental Sn is a competing phase."], "caution": "Some of these results are doubtful; see the notes after them.", "values": {"sites": {"Sr": {"Vzz_1e21_V_per_m2": -1.13, "asymmetry": 0.25, "isotope": "87Sr", "quadrupole_coupling_size_MHz": 8.35, "highest_NQR_line_MHz": 1.39}, "Pd": {"Vzz_1e21_V_per_m2": -1.72, "asymmetry": 0.77, "Vzz_axis": "along a", "isotope": "105Pd", "quadrupole_coupling_size_MHz": 27.4, "highest_NQR_line_MHz": 7.54}, "Sn1": {"Vzz_1e21_V_per_m2": 4.83, "asymmetry": 0.75}, "Sn2": {"Vzz_1e21_V_per_m2": -3.98, "asymmetry": 0.83}, "Sn3": {"Vzz_1e21_V_per_m2": -9.95, "asymmetry": 0.22}, "Sn4": {"Vzz_1e21_V_per_m2": 16.0, "asymmetry": 0.3}}}, "structure": {"cell": {"a": 4.316, "b": 8.711, "c": 11.441}, "sites": [["Sr", "2a", 0, 0, 0], ["Pd", "2a", 0, 0, 0.401], ["Sn", "2b", 0.5, 0, 0.2395], ["Sn", "2b", 0.5, 0, 0.757], ["Sn", "4d", 0, 0.2465, 0.7465], ["Sn", "4e", 0.5, 0.172, 0.5038]], "relaxed_in": "r²SCAN", "starting_structure": "a calculated one from the Alexandria database"}, "ground_state": {"method": "r²SCAN", "program": "our DFT code", "energy_above_hull_meV_per_atom": 143, "magnetic_order": "none"}, "notes_on_the_results": {"notes": ["At Pd, a coarser mesh of k-points changes the gradient by 5%.", "By Löwdin's projections, Pd's d orbitals hold 9.33 electrons, and dxy + dx²−y² − (dxz + dyz)/2 − dz² is +0.06, with z along the axis of Vzz. These counts move charge from anions to cations, so they compare only between sites with like neighbours, and to about 0.03 electron. A positive imbalance makes Vzz more positive, but uneven p orbitals, which aren't counted, often outweigh it.", "At Sr, Sn1, Sn2, Sn3 and Sn4, a coarser mesh of k-points may change the gradient by up to a quarter, or by 0.04 × 10²¹ V/m² where it is small.", "Where the asymmetry is near 1, Vzz's sign and axis say little."]}, "run_times": {"this_property": ["Our DFT code, r²SCAN single point with electric field gradients, 2 runs (8 atoms): 26 s (864 k-points) and 79 s (1,920 k-points) on 16 vCPUs (Intel Xeon).", "Our DFT code, r²SCAN single point (8 atoms, 384 k-points): 67 s on 4 vCPUs (Intel Xeon).", "Together these used 32 vCPU-minutes."]}}